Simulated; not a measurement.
{"formula": "Ac3InO6", "space_group": "Cmc2_1", "property": "relaxed structure and formation energy", "method": {"name": "r²SCAN", "program": "dft", "known_error": "On oxides and halides in our tests, it missed measured formation enthalpies by 0.07 eV per atom and volumes by 1% on average."}, "notes": ["The values with spin–orbit coupling rest on a further run, with no atom moved. All the others leave it out.", "The hull is built from a list of measured and predicted phases of these elements, in the same method. Most of those were relaxed by a learned potential and then loosely by DFT, which in a few left the potential's cell as it was.", "A label such as Ac1 counts that element's sites, in the structure's order.", "The formation energy is relative to tetragonal In, fcc Ac and O₂ molecules.", "Actinium has no stable isotope, so this crystal is radioactive.", "The gap in r²SCAN is typically 20 to 30% too narrow, by our tests.", "With spin–orbit coupling a gap in r²SCAN is usually too narrow, so it needn't be nearer the real one than the gap without."], "caution": "Some of these results are doubtful; see the notes after them.", "structure": {"cell": {"a": 9.8, "b": 12.321, "c": 6.006}, "sites": [["In", "4a", 0, 0.1877, 0], ["Ac", "4a", 0, 0.3955, 0.433], ["Ac", "8b", 0.1952, 0.1071, 0.471], ["O", "4a", 0, 0.0357, 0.1507], ["O", "4a", 0, 0.2163, 0.665], ["O", "8b", 0.1563, 0.2619, 0.1808], ["O", "8b", 0.1588, 0.4882, 0.704]], "relaxed_in": "r²SCAN", "before_relaxation": {"source": "a calculated one from the Alexandria database", "space_group": "Cmc2_1", "cell": {"a": 9.858, "b": 12.381, "c": 6.026}, "sites": [["In", "4a", 0, 0.1881, 0], ["Ac", "4a", 0, 0.3959, 0.4323], ["Ac", "8b", 0.1956, 0.1074, 0.4707], ["O", "4a", 0, 0.0353, 0.1524], ["O", "4a", 0, 0.2162, 0.6616], ["O", "8b", 0.1572, 0.2628, 0.1827], ["O", "8b", 0.1587, 0.488, 0.7038]]}}, "values": {"formation_energy_eV_per_atom": -3.165, "energy_above_hull_meV_per_atom": 30, "cohesive_energy_eV_per_atom": 6.17, "band_gap_eV": 2.94, "gap_is_direct": false, "least_direct_gap_eV": 3.06, "density_g_per_cm3": 8.17, "volume_Å3_per_atom": 18.13, "magnetic_order": "none", "formation_energy_with_spin_orbit_eV_per_atom": -3.162, "band_gap_with_spin_orbit_eV": 2.81, "least_direct_gap_with_spin_orbit_eV": 2.91, "dimensions_of_bonding": 3, "is_polar": true, "nearest_neighbours_Å": {"In–O": 2.04, "Ac–O": 2.45}, "neighbours": {"In": "4 O (1 at 2.04, 1 at 2.08 and 2 at 2.09 Å) [InO₄, with angles of 94, 100, 116 and 126°]", "Ac1": "7 O at 2.52 to 2.71 Å", "Ac2": "7 O at 2.45 to 2.85 Å", "O1": "1 In at 2.08 Å and 4 Ac (2 at 2.81 and 2 at 2.85 Å)", "O2 and O3": "1 In at 2.04 to 2.09 Å and 3 Ac at 2.51 to 2.71 Å", "O4": "4 Ac at 2.45 to 2.53 Å"}, "shortest_distances_of_other_pairs_Å": {"In–Ac": 3.56, "Ac–Ac": 3.83}, "lowest_mixture_of_other_formulas": [{"formula": "Ac2O3", "space_group": "P-3m1", "share_of_atoms": 0.5, "formation_energy_eV_per_atom": -3.6, "structure_is_from": "the Materials Project"}, {"formula": "AcInO3", "space_group": "Pnma", "share_of_atoms": 0.5, "formation_energy_eV_per_atom": -2.79, "structure_is_by_analogy": true}], "energy_above_that_mixture_meV_per_atom": 30}, "notes_on_the_results": {"notes": ["DFT reaches this structure both by itself and after a learned potential has taken the relaxation's first steps. No distortion of lower symmetry was looked for, except any that an order of spins or orbitals brings, so the crystal may be unstable against one.", "Through its 4 O, In shares edges with 3 Ac, and corners with 7 Ac. Through its 7 O, Ac1 shares edges with 1 In and 8 Ac, and corners with 1 In and 2 Ac. Through its 7 O, Ac2 shares a face with 1 Ac, edges with 1 In and 5 Ac, and corners with 3 In and 5 Ac.", "Learned potentials relaxed some other structures of this formula and put them higher, and DFT didn't calculate them, so one may still be lower.", "No moments survive from a start with parallel spins.", "The band gap is indirect, from the zone-boundary point k = (0.5, 0.5, 0) to Γ. The least direct gap lies at Γ. Here k is in the reciprocal axes of the conventional cell."]}, "run_times": {"relaxation_and_ground_state": ["The learned potential PET-MAD, first guess at the structure, which DFT may not use (20 atoms): 17 s on 4 vCPUs (AMD EPYC).", "r²SCAN single point, 4 runs (20 atoms): from 29 s (16 k-points) to 2.8 min (32 k-points, spin-polarised) on 4 vCPUs (Intel Xeon), summing to 7.9 min.", "r²SCAN relaxation (20 atoms, 32 k-points, 9 steps): 1.9 min on 16 vCPUs (Intel Xeon).", "r²SCAN relaxation (20 atoms, 16 k-points, 6 steps): 3.1 min on 4 vCPUs (Intel Xeon).", "r²SCAN single point with band energies (20 atoms, 32 k-points, bands at 55 k-points): 35 s on 16 vCPUs (Intel Xeon).", "r²SCAN single point with band energies (20 atoms, 32 k-points, bands at 16 k-points): 85 s on 4 vCPUs (Intel Xeon).", "r²SCAN+SOC single point with band energies, 2 runs (20 atoms, 16 k-points): 2.1 min (bands at 12 k-points) and 19 min (with a search for the band edges over many further k-points) on 16 vCPUs (Intel Xeon).", "Together these used 7.0 vCPU-hours."]}}